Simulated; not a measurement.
{"formula": "MgPtCu4", "space_group": "F-43m", "property": "electric field gradients and quadrupole couplings", "method": {"name": "r²SCAN", "program": "dft", "known_error": "In our tests on 74 crystals, 83 quadrupole couplings of various elements lay typically 10% from the measured ones, and within 25% four times in five, though small ones can be far off."}, "notes": ["The gradients are for atoms at rest. Vzz is the tensor's principal value of largest size. A coupling is the size of eQVzz/h, for the isotope's tabulated quadrupole moment Q (Stone, IAEA, INDC(NDS)-0833, 2021).", "Spin–orbit coupling is left out, which can move the gradients at and beside Pt. In our tests it moved some heavy elements' by next to nothing, and Bi's in Bi₂Se₃ by over half."], "values": {"sites": {"Mg": {"Vzz_1e21_V_per_m2": 0.0}, "Pt": {"Vzz_1e21_V_per_m2": 0.0}, "Cu": {"Vzz_1e21_V_per_m2": -2.09, "asymmetry": 0.0, "Vzz_axis": "along ⟨111⟩", "isotope": "63Cu", "quadrupole_coupling_size_MHz": 11.1, "highest_NQR_line_MHz": 5.57}}}, "structure": {"cell": {"a": 6.794}, "sites": [["Mg", "4a", 0, 0, 0], ["Pt", "4c", 0.25, 0.25, 0.25], ["Cu", "16e", 0.6249, 0.6249, 0.6249]], "relaxed_in": "r²SCAN", "starting_structure": "a calculated one from the Alexandria database"}, "ground_state": {"method": "r²SCAN", "program": "dft", "energy_above_hull_meV_per_atom": 96, "magnetic_order": "none"}, "notes_on_the_results": {"notes": ["Among the atoms of Cu, Vzz lies along 4 different directions.", "By Löwdin's projections, Cu's d orbitals hold 9.81 electrons, and dxy + dx²−y² − (dxz + dyz)/2 − dz² is +0.04, with z along the axis of Vzz. These counts move charge from anions to cations, so they compare only between sites with like neighbours, and to about 0.03 electron. A positive imbalance makes Vzz more positive, but uneven p orbitals, which aren't counted, often outweigh it."]}, "run_times": {"this_property": ["r²SCAN single point with electric field gradients, 2 runs (6 atoms): 24 s (13×13×13 k-mesh) and 46 s (17×17×17 k-mesh) on 4 vCPUs (Intel Xeon).", "r²SCAN single point (6 atoms, 10×10×10 k-mesh): 17 s on 4 vCPUs (Intel Xeon).", "Together these used 5.8 vCPU-minutes."]}}